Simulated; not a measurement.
{"formula": "Cs2NiPd3F12", "space_group": "C2/m", "property": "a calculation that gave no result", "of": {"calculation": "a fit to the energies of spin orders", "settings": {"transition": "Néel"}}, "method": {"name": "a fit to the energies of spin orders, for the crystal as relaxed in r²SCAN+U (U = 2.4 eV on Ni)", "program": "The DFT code for the ground state"}, "notes": ["The remaining notes are on the crystal's structure and ground state.", "r²SCAN+U can choose the wrong magnetic order, or give one to a crystal that really has none."], "caution": "The crystal's structure or ground state is in some doubt; see the notes after the results.", "structure": {"cell": {"a": 12.679, "b": 7.924, "c": 7.316, "beta": 124.9}, "sites": [["Cs", "4i", 0.3727, 0, 0.6403], ["Ni", "2a", 0, 0, 0], ["Pd", "2c", 0, 0, 0.5], ["Pd", "4e", 0.25, 0.25, 0], ["F", "4i", 0.0841, 0, 0.3212], ["F", "4i", 0.3251, 0, 0.055], ["F", "8j", 0.1188, 0.1909, 0.0526], ["F", "8j", 0.1316, 0.2081, 0.6769]], "relaxed_in": "r²SCAN+U (U = 2.4 eV on Ni)", "starting_structure": "a calculated one from the Alexandria database"}, "ground_state": {"method": "r²SCAN+U", "program": "dft", "energy_above_hull_meV_per_atom": 22, "magnetic_order": "antiferromagnetic", "kind_of_order_is_decided_in_this_method": false}, "notes_on_the_results": {"notes": ["The calculation in r²SCAN+U (U = 2.4 eV on Ni) gave no ordering temperature. The couplings were to be fitted to the energies of collinear orders. 12 runs were made, in cells of up to 72 atoms, of which 9 are left out, for moments that changed their sizes or directions. The k-meshes have 36 points. That leaves too few to fix the couplings, so there are no values. Spins that turn over or change size with their order don't follow a Heisenberg model.", "The remaining notes are on the crystal's structure and ground state.", "The crystal's relaxation began in space group R-3m with 18 atoms in the primitive cell, and didn't keep that symmetry.", "The magnetic order is undecided, since the lowest states are too close to rank with confidence.", "Against the structure on which the magnetic orders were first compared, the lowest one's relaxation strains the crystal by up to 4.4% and shifts atoms by up to 0.16 Å.", "The crystal has moments on Pd, which has no U, and in our tests on such compounds the gap in r²SCAN+U was typically a third of HSE06's."]}, "run_times": {"this_calculation": ["r²SCAN+U single point, 12 runs (spin-polarised): from 23 s (36 atoms, 36 k-points) to 1.8 min (72 atoms, 16 k-points) on 16 vCPUs, summing to 13 min."]}}